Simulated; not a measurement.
{"title": "the dangling bond of (*Si)₂(*SiF)Si• taking F from CF₄, on Si(100)-(2×1), with one F on each dimer atom", "sort": "a dangling bond's halogenation", "process": "chemical etching, by neutral molecules or atoms in a vacuum, with no ions, light or solvent", "equation": "(*Si)₂(*SiF)Si• + CF₄(g) → (*Si)₂(*SiF)SiF + CF₃(g)", "notation": "A star marks an atom that is bound to the rest of the solid, a dot a dangling bond, and (g) one molecule or atom in the gas.", "surface": "Si(100)-(2×1), with one F on each dimer atom. On the reacting Si atom, F was taken off, which leaves a dangling bond.", "molecules": ["CF₄, carbon tetrafluoride"], "series": [{"series": "A dangling bond takes a halogen from a molecule (the surface: Si(100)-(2×1), with one F on each dimer atom; the site: 1; the atom's end groups: none; the atom's bonds to the solid: 3)", "what_changes": "the etchant", "here": "CF₄"}, {"series": "A dangling bond takes a halogen from a molecule (the etchant: CF₄; the atom's end groups: none; the atom's bonds to the solid: 3)", "what_changes": "the surface and its site", "here": "Si(100)-(2×1), with one F on each dimer atom; site 1; (*Si)₂(*SiF)Si"}, {"series": "A dangling bond takes a halogen from a molecule (the etchant: CX₄; the surface: Si(100)-(2×1), with one X on each dimer atom; the site: 1; the atom's end groups: none; the atom's bonds to the solid: 3)", "what_changes": "the halogen X", "here": "F"}], "method": {"slab": "The slab was cut from the bulk crystal, with 7 atomic layers and an H-capped back. The lowest 2 layers and their H are held. For this record DFT relaxed all but the 32 held atoms of the slab's 79 (Si₅₆H₁₆F₇), in a periodic cell of 10.87 by 10.87 Å at 90° (1.18 nm²) that is 27.5 Å high.", "dft": "Plane-wave PAW DFT, with a cutoff of 570 eV (around which the plane waves fade out), a 2×2 mesh of k-points shifted from Γ by 0.5 and 0.5 of a step, Gaussian smearing of 0.01 eV and a dipole correction. Each gas is one molecule in a box, at the same cutoff. Structures were converged on r²SCAN+rVV10's own forces, to 0.03 eV/Å unless a doubt says otherwise, by our optimiser, in which a learned potential only chooses the next point. Each energy is then a single point with a search for lower electronic states, magnetic ones included. The values in HSE06-D3(BJ), rev-vdW-DF2 and RPBE are such single points on r²SCAN+rVV10's structures, and not those methods' own minima or saddles. RPBE has no dispersion term, so can put a state that dispersion binds, as it does a large adsorbed molecule, far too high. The values on a finer k-mesh are single points on the same structures.", "search": "Paths were searched with the potential PET-MAD (PET-MAD-S 1.6, learned from r²SCAN without spin), with D3(BJ) added. From 1 choice of reacting atoms it relaxed 112 poses with the bonds half made, tried to climb from 16 of them to saddles, and drove the bonds from 10 other starts, and found 26 paths, repeats included. 3 of the lowest paths were then tried in DFT. The record gives one that runs downhill from the gas if there is one, and otherwise the lowest, preferring those without side reactions. Each saddle has a negative curvature in DFT, and was followed down on both sides. A lower path, or another reaction altogether, may exist. Any barrier between the gas and the path's start wasn't searched for in DFT. Beside those counts, a second search from 40 new starts, with another learned potential, offered DFT one further path. The lowest product was also sought by a second search, from new starts.", "clusters": "A value “on a cluster” is the slab's in HSE06-D3(BJ), plus the named method's less HSE06-D3(BJ)'s on CH9F4Si4, which is cut from each structure around the reacting atoms, with H on its 9 cut bonds. A gas is its own cluster. Those runs are the DFT code's, all-electron and scalar-relativistic, with the functionals in x2c-TZVPPall with added diffuse functions, and with no counterpoise correction. CCSD(T) is on restricted Hartree–Fock orbitals, with a frozen core and frozen natural orbitals, in x2c-TZVPPall, and MP2 adds the step to x2c-QZVPPall with diffuse functions, without extrapolating. Whatever the cluster leaves out, such as most of a molecule's binding by dispersion, stays the hybrid's. As a test of the cut, the change from r²SCAN+rVV10 to HSE06-D3(BJ) in the barrier differs by 0.03 eV between cluster and slab, or 2% of that value.", "zero_point_terms": "They are harmonic, from the vibrations of 9 atoms at and around the reacting bonds, with all the others held.", "warnings": "The optimiser's points go through the program's interface for dynamics, which can warn of a trajectory's energy whenever the search jumps to an unrelated structure. A real change of electronic state at a given structure shows against its single point, and is then listed as a doubt."}, "known_errors": ["For five abstractions of H from silanes and germane by H or Br atoms in the gas, whose measured activation energies are 0.03 to 0.22 eV, r²SCAN+rVV10 and HSE06-D3(BJ) gave no barrier, and CCSD(T) on r²SCAN+rVV10's paths was 67% too low, so all missed our mark.", "In a random 44 steps with a whole barrier, a harder search from another seed moved that by a mean 0.04 eV (3%), and lowered no highest saddle by over 0.05 eV, but in two it found only a barrier 0.3 or 0.5 eV (5 or 48%) higher. Of eight with a partial or stray path, it lowered one by 1.05 eV (75% of those barriers' mean). Of 11 with no barrier, it gave a saddle in one. ", "Energies are electronic ones, extrapolated to no smearing, with no zero-point, thermal or entropy terms and no spin–orbit coupling. They hold for this slab and coverage, and the slab's size wasn't varied for this case."], "doubts": ["Semilocal DFT spreads an unpaired electron too widely, which usually lowers a radical's barriers, and can remove them."], "reacting_bonds": {"mechanism_searched": "The reacting Si atom takes F from the molecule, whose rest leaves as a radical.", "site_and_mechanism": "directly", "bonds_to_form": ["Si49–F81"], "bonds_to_break": ["F81–C80"]}, "outcome": "One saddle was found on the path.", "values": [{"quantity": "barrier", "definition": "The energy of the saddle less that of the path's start.", "eV": {"r²SCAN+rVV10": 1.2, "CCSD(T) on a cluster": null, "HSE06-D3(BJ)": 1.44, "rev-vdW-DF2": 0.97, "RPBE": 0.99, "ωB97M-V on a cluster": 1.54, "r²SCAN+rVV10 on a finer k-mesh": 1.21}, "agreement": "The slab's 3 methods with dispersion span 0.47 eV, or 39% of r²SCAN+rVV10's value.", "zero_point_term_to_add_eV": {"r²SCAN+rVV10": -0.06}}, {"quantity": "saddle's energy from the gas", "definition": "The energy of the saddle less that of the reactants apart. It's negative where the saddle lies below the gas's level.", "eV": {"r²SCAN+rVV10": 0.94, "CCSD(T) on a cluster": null, "HSE06-D3(BJ)": 1.28, "rev-vdW-DF2": 0.79, "RPBE": 1.19, "ωB97M-V on a cluster": 1.38, "r²SCAN+rVV10 on a finer k-mesh": 0.95}, "agreement": "The slab's 3 methods with dispersion agree on the sign, and span 0.49 eV, or 52% of r²SCAN+rVV10's value. RPBE, without dispersion, has the same sign as r²SCAN+rVV10.", "zero_point_term_to_add_eV": {"r²SCAN+rVV10": -0.05}}, {"quantity": "reverse barrier", "definition": "The energy of the saddle less that of the path's end.", "eV": {"r²SCAN+rVV10": 1.42, "CCSD(T) on a cluster": null, "HSE06-D3(BJ)": 1.49, "rev-vdW-DF2": 1.12, "RPBE": 1.14, "ωB97M-V on a cluster": 1.66, "r²SCAN+rVV10 on a finer k-mesh": 1.43}, "agreement": "The slab's 3 methods with dispersion span 0.37 eV, or 26% of r²SCAN+rVV10's value.", "zero_point_term_to_add_eV": {"r²SCAN+rVV10": -0.01}}, {"quantity": "largest rise", "definition": "Each method's own largest rise from one state to a later one, between the reactants and the products, among the states that it calculated. In r²SCAN+rVV10 it's from the path's start to the saddle.", "eV": {"r²SCAN+rVV10": 1.2, "CCSD(T) on a cluster": null, "HSE06-D3(BJ)": 1.44, "rev-vdW-DF2": 0.97, "RPBE": 1.19, "ωB97M-V on a cluster": 1.54, "r²SCAN+rVV10 on a finer k-mesh": 1.21}, "agreement": "The slab's 3 methods with dispersion span 0.47 eV, or 39% of r²SCAN+rVV10's value.", "zero_point_term_to_add_eV": {"r²SCAN+rVV10": -0.06}}, {"quantity": "adsorption energy", "definition": "The energy of the path's start less that of the reactants apart. It's negative where the gas binds, before it reacts. Only places near the reacting sites were searched.", "eV": {"r²SCAN+rVV10": -0.26, "CCSD(T) on a cluster": -0.15, "HSE06-D3(BJ)": -0.16, "rev-vdW-DF2": -0.18, "RPBE": 0.2, "ωB97M-V on a cluster": -0.16, "r²SCAN+rVV10 on a finer k-mesh": -0.26}, "agreement": "The slab's 3 methods with dispersion agree on the sign, and span 0.10 eV, or 38% of r²SCAN+rVV10's value. RPBE, without dispersion, has the opposite sign to r²SCAN+rVV10.", "zero_point_term_to_add_eV": {"r²SCAN+rVV10": 0.02}}, {"quantity": "reaction energy", "definition": "The energy of the products apart less that of the reactants apart. It's negative where the step releases energy. The surface after was relaxed from this path's end, and may not be in its lowest form.", "eV": {"r²SCAN+rVV10": -0.19, "CCSD(T) on a cluster": -0.11, "HSE06-D3(BJ)": -0.04, "rev-vdW-DF2": -0.15, "RPBE": -0.18, "ωB97M-V on a cluster": -0.1, "r²SCAN+rVV10 on a finer k-mesh": -0.19}, "agreement": "The slab's 3 methods with dispersion agree on the sign, and span 0.15 eV, or 79% of r²SCAN+rVV10's value. RPBE, without dispersion, has the same sign as r²SCAN+rVV10.", "zero_point_term_to_add_eV": {"r²SCAN+rVV10": -0.05}}, {"quantity": "reaction energy before anything leaves", "definition": "The energy of the path's end less that of the reactants apart.", "eV": {"r²SCAN+rVV10": -0.48, "CCSD(T) on a cluster": -0.28, "HSE06-D3(BJ)": -0.21, "rev-vdW-DF2": -0.34, "RPBE": 0.05, "ωB97M-V on a cluster": -0.28, "r²SCAN+rVV10 on a finer k-mesh": -0.48}, "agreement": "The slab's 3 methods with dispersion agree on the sign, and span 0.27 eV, or 56% of r²SCAN+rVV10's value. RPBE, without dispersion, has the opposite sign to r²SCAN+rVV10.", "zero_point_term_to_add_eV": {"r²SCAN+rVV10": -0.03}}, {"quantity": "desorption energy of what leaves", "definition": "The energy of the products apart less that of the path's end. It includes the surface's relaxation afterwards, and no barrier to it was searched for.", "eV": {"r²SCAN+rVV10": 0.29, "CCSD(T) on a cluster": 0.17, "HSE06-D3(BJ)": 0.16, "rev-vdW-DF2": 0.18, "RPBE": -0.23, "ωB97M-V on a cluster": 0.18, "r²SCAN+rVV10 on a finer k-mesh": 0.29}, "agreement": "The slab's 3 methods with dispersion agree on the sign, and span 0.13 eV, or 45% of r²SCAN+rVV10's value. RPBE, without dispersion, has the opposite sign to r²SCAN+rVV10.", "zero_point_term_to_add_eV": {"r²SCAN+rVV10": -0.02}}], "rate_constants": {"about": "log₁₀ of rates in s⁻¹ over one saddle at one site, by harmonic transition-state theory. Each takes its method's energies, and r²SCAN+rVV10's quantum vibrations of the atoms that the zero-point terms cover, with those under 50 cm⁻¹ raised to that. The spread is that of the methods with dispersion. It isn't the whole error, since tunnelling, other paths, anharmonic motion and the other atoms' entropy are left out. None is given where a barrier is too low for the theory, or from a molecule that the method binds by under 3kT. They haven't been checked against measurements, and aren't rates of growth or etching.", "tables": [{"of": "From the gas over the saddle. It's for a free site and an ideal gas at 1 Torr, and holds while adsorbed molecules mostly desorb again. None is given where they would mostly fill the site.", "rates": [{"celsius": 25, "log10_per_second": {"r²SCAN+rVV10": -13.1, "HSE06-D3(BJ)": -18.8, "rev-vdW-DF2": -10.5, "RPBE": -17.2, "ωB97M-V on a cluster": -20.6}, "spread_in_decades": 10.1}, {"celsius": 250, "log10_per_second": {"r²SCAN+rVV10": -6.0, "HSE06-D3(BJ)": -9.3, "rev-vdW-DF2": -4.5, "RPBE": -8.4, "ωB97M-V on a cluster": -10.3}, "spread_in_decades": 5.8}, {"celsius": 600, "log10_per_second": {"r²SCAN+rVV10": -2.0, "HSE06-D3(BJ)": -4.0, "rev-vdW-DF2": -1.1, "RPBE": -3.4, "ωB97M-V on a cluster": -4.6}, "spread_in_decades": 3.5}]}, {"of": "From the path's start over the saddle. The molecule can desorb instead, so this doesn't rank gases by how readily they react.", "rates": [{"celsius": 25, "log10_per_second": {"r²SCAN+rVV10": -6.7, "HSE06-D3(BJ)": -10.7, "rev-vdW-DF2": -2.8, "RPBE": null, "ωB97M-V on a cluster": -12.5}, "spread_in_decades": 9.7}, {"celsius": 250, "log10_per_second": {"r²SCAN+rVV10": 1.8, "HSE06-D3(BJ)": -0.5, "rev-vdW-DF2": 4.0, "RPBE": null, "ωB97M-V on a cluster": -1.5}, "spread_in_decades": 5.5}, {"celsius": 600, "log10_per_second": {"r²SCAN+rVV10": 6.3, "HSE06-D3(BJ)": null, "rev-vdW-DF2": null, "RPBE": null, "ωB97M-V on a cluster": null}}]}, {"of": "Backwards from the path's end over the saddle. The molecule can desorb instead, so this doesn't rank gases by how readily they react.", "rates": [{"celsius": 25, "log10_per_second": {"r²SCAN+rVV10": -11.5, "HSE06-D3(BJ)": -12.6, "rev-vdW-DF2": -6.4, "RPBE": null, "ωB97M-V on a cluster": -15.6}, "spread_in_decades": 9.2}, {"celsius": 250, "log10_per_second": {"r²SCAN+rVV10": -1.2, "HSE06-D3(BJ)": -1.8, "rev-vdW-DF2": 1.7, "RPBE": null, "ωB97M-V on a cluster": -3.5}, "spread_in_decades": 5.2}, {"celsius": 600, "log10_per_second": {"r²SCAN+rVV10": 4.3, "HSE06-D3(BJ)": null, "rev-vdW-DF2": null, "RPBE": null, "ωB97M-V on a cluster": null}}]}]}, "notes": ["A separate search over sites and conformers found no product of this equation alone that lies more than 0.05 eV below this path's.", "CCSD(T) on a cluster gave no energy for the saddle. Its T₁ diagnostic of 0.037 is too large for one reference to be trusted.", "rev-vdW-DF2's values are less sure, since the program warned of the saddle (changed spin).", "RPBE's values are less sure, since the program warned of the saddle (changed spin)."], "states": {"about": "All of these are r²SCAN+rVV10's, unless a key names another method. An atom's number is its place in the cell, and a bonded neighbour is any atom within about 1.3 times the sum of the covalent radii, which at a saddle can be a mere contact. Energies count from the surface before the step, with any arriving gas far away. An imaginary wavenumber is from DFT's curvature along a direction that the optimiser's model gave, so its size is a lower limit. Stiff vibrations are the harmonic ones above 1300 cm⁻¹, of the atoms around the reacting bonds alone. Bader's charges are left out where their basins were doubtful, and on a slab with covalent bonds between like atoms, where their signs can mislead. Löwdin's are on another scale, and are too positive by the electrons that their orbitals miss, as their mean shows. Atoms' moments are Hirshfeld's. A slab's gap and edges are those of the whole thin slab at its k-points, surface states and underside included, so they aren't the material's own. Those points omit Γ, so they can overstate even the slab's gap, and serve only to compare states. Where a molecule has no bound empty level, its LUMO is a state of its box. The dipole is the whole cell's, and is positive where its positive end is on top.", "in_order": [{"state": "the surface before the step", "is": "a minimum", "bonded_neighbours_Å": {"Si49": "Si41 2.34, Si48 2.34, Si52 2.40"}, "loewdin_charges_e": {"Si49": 0.04, "mean of all atoms": 0.04}, "moments_muB": {"cell": 1.0, "Si49": 0.6}, "gap_eV": {"r²SCAN+rVV10": 1.1, "HSE06-D3(BJ)": 1.44}, "band_edges_from_the_vacuum_eV": {"r²SCAN+rVV10": {"highest_filled": -6.46, "lowest_empty": -5.36}, "HSE06-D3(BJ)": {"highest_filled": -6.73, "lowest_empty": -5.3}}, "dipole_e_Å": -0.89}, {"state": "the arriving gas", "is": "a molecule of CF₄", "lengths_Å": {"F81–C80": 1.32}, "bonded_neighbours_Å": {"C80": "F82 1.32, F81 1.32, F84 1.32, F83 1.32", "F81": "C80 1.32"}, "loewdin_charges_e": {"C80": 1.2, "F81": -0.23, "mean of all atoms": 0.06}, "homo_lumo_gap_eV": {"r²SCAN+rVV10": 10.81, "HSE06-D3(BJ)": 11.9}}, {"state": "the path's start", "is": "a minimum", "energy_eV": -0.26, "lengths_Å": {"Si49–F81": 3.7, "F81–C80": 1.32}, "bonded_neighbours_Å": {"Si49": "Si41 2.34, Si48 2.34, Si52 2.39", "C80": "F84 1.32, F83 1.32, F81 1.32, F82 1.34", "F81": "C80 1.32"}, "loewdin_charges_e": {"Si49": 0.03, "C80": 1.18, "F81": -0.22, "mean of all atoms": 0.04}, "moments_muB": {"cell": 1.0, "Si49": 0.58}, "gap_eV": {"r²SCAN+rVV10": 1.1, "HSE06-D3(BJ)": 1.44}, "dipole_e_Å": -0.82}, {"state": "the saddle", "is": "a saddle", "energy_eV": 0.94, "lengths_Å": {"Si49–F81": 1.92, "F81–C80": 1.72}, "angles_deg": {"C80–F81–Si49": 156}, "imaginary_wavenumber_per_cm": 629, "stiff_vibrations_per_cm": [1356, 1362], "bonded_neighbours_Å": {"Si49": "F81 1.92, Si48 2.33, Si41 2.33, Si52 2.38", "C80": "F84 1.29, F83 1.29, F82 1.29, F81 1.72", "F81": "C80 1.72, Si49 1.92"}, "loewdin_charges_e": {"Si49": 0.31, "C80": 1.08, "F81": -0.38, "mean of all atoms": 0.05}, "moments_muB": {"cell": 1.0, "Si49": 0.27, "C80": 0.18}, "gap_eV": {"r²SCAN+rVV10": 0.33, "HSE06-D3(BJ)": 0.54}, "dipole_e_Å": -0.47}, {"state": "the path's end", "is": "a minimum", "energy_eV": -0.48, "lengths_Å": {"Si49–F81": 1.6, "F81–C80": 2.99}, "bonded_neighbours_Å": {"Si49": "F81 1.60, Si41 2.35, Si48 2.35, Si52 2.42", "C80": "F83 1.31, F84 1.31, F82 1.34", "F81": "Si49 1.60"}, "loewdin_charges_e": {"Si49": 0.68, "C80": 0.84, "F81": -0.46, "mean of all atoms": 0.05}, "moments_muB": {"cell": 1.0, "C80": 0.65, "F84": 0.11, "F83": 0.11}, "gap_eV": {"r²SCAN+rVV10": 1.43, "HSE06-D3(BJ)": 1.88}, "dipole_e_Å": -0.95}, {"state": "the surface after the step", "is": "a minimum", "lengths_Å": {"Si49–F81": 1.6}, "bonded_neighbours_Å": {"Si49": "F81 1.60, Si41 2.35, Si48 2.35, Si52 2.42", "F81": "Si49 1.60"}, "loewdin_charges_e": {"Si49": 0.69, "F81": -0.46, "mean of all atoms": 0.04}, "gap_eV": {"r²SCAN+rVV10": 1.42, "HSE06-D3(BJ)": 1.88}, "band_edges_from_the_vacuum_eV": {"r²SCAN+rVV10": {"highest_filled": -6.74, "lowest_empty": -5.32}, "HSE06-D3(BJ)": {"highest_filled": -7.12, "lowest_empty": -5.24}}, "dipole_e_Å": -1.01}, {"state": "the leaving gas", "is": "a molecule of CF₃", "bonded_neighbours_Å": {"C80": "F82 1.32, F84 1.32, F83 1.32"}, "loewdin_charges_e": {"C80": 0.85, "mean of all atoms": 0.06}, "moments_muB": {"molecule": 1.0, "C80": 0.66, "F82": 0.11, "F83": 0.11, "F84": 0.11}, "homo_lumo_gap_eV": {"r²SCAN+rVV10": 3.85, "HSE06-D3(BJ)": 4.78}}]}, "structures": {"about": "Positions in Å of the reacting groups and the atoms that hold them, with the vacuum along +z. The minima and saddles are r²SCAN+rVV10's. The slab is periodic in its plane, so two bonded atoms may be printed a cell apart.", "the path's start": "Si41 4.13 6.74 13.73; Si48 1.41 4.02 13.74; Si49 3.24 4.91 14.89; Si52 4.93 3.22 14.92; C80 0.55 5.71 17.79; F81 1.59 6.52 17.79; F82 0.16 5.51 16.52; F83 0.89 4.55 18.32; F84 -0.44 6.25 18.47", "the saddle": "Si41 4.12 6.74 13.74; Si48 1.41 4.02 13.70; Si49 3.22 4.91 14.87; Si52 4.91 3.24 14.91; C80 1.20 5.54 17.75; F81 2.45 5.36 16.58; F82 0.10 5.51 17.06; F83 1.35 4.53 18.54; F84 1.43 6.67 18.31", "the path's end": "Si41 4.13 6.74 13.72; Si48 1.42 4.02 13.74; Si49 3.23 4.93 14.93; Si52 4.94 3.22 14.93; C80 0.17 5.15 17.70; F81 2.88 5.32 16.45; F82 -0.02 5.40 16.40; F83 -0.88 4.55 18.22; F84 0.47 6.25 18.35"}, "run_times": ["r²SCAN+rVV10 relaxation, with the learned potential PET-MAD choosing the steps, 9 runs (79 to 84 atoms): 44 to 466 s each on 16 vCPUs (AMD EPYC, Intel Xeon).", "r²SCAN+rVV10 single point, with a search for lower electronic states, 13 runs (79 to 84 atoms): 75 to 215 s each on 16 vCPUs (AMD EPYC).", "search for the step's paths with the learned potential PET-MAD and D3(BJ) (84 atoms): 540 s on 16 vCPUs (AMD EPYC).", "starts for a second search with the learned potential PET-MAD and D3(BJ) (84 atoms): 182 s on 8 vCPUs (Intel Xeon).", "searches for saddles and their ends with a learned potential, and not DFT (84 atoms): 25 s on one shared H100.", "single points on a second search's paths with the learned potential PET-MAD and D3(BJ) (84 atoms): 38 s on 4 vCPUs (Intel Xeon).", "r²SCAN+rVV10 relaxation of a molecule in the DFT code, with the learned potential PET-MAD choosing the steps, 3 runs (4 to 5 atoms): 15 to 54 s each on 8 vCPUs (AMD EPYC).", "r²SCAN+rVV10 single point of a molecule in the DFT code, with a search for lower electronic states, 5 runs (4 to 5 atoms): 16 to 27 s each on 8 vCPUs (AMD EPYC).", "r²SCAN+rVV10 search for saddles and their ends in the DFT code, with the learned potential PET-MAD choosing the steps (84 atoms): 2,335 s on 16 vCPUs (AMD EPYC).", "search for the lowest product with the learned potential PET-MAD and D3(BJ) (84 atoms): 86 s on 16 vCPUs (AMD EPYC).", "first guesses at the step's saddles with the learned potential PET-MAD and D3(BJ) (84 atoms): 264 s on 16 vCPUs (AMD EPYC).", "relaxations with a learned potential, and not DFT (80 atoms): 13 s on one shared H100.", "checks of the proposed structures with the learned potential PET-MAD and D3(BJ) (84 atoms): 21 s on 8 vCPUs (Intel Xeon).", "rev-vdW-DF2 single point of a molecule in the DFT code, with a search for lower electronic states, 2 runs (4 to 5 atoms): 10 to 15 s each on 8 vCPUs (AMD EPYC).", "RPBE single point of a molecule in the DFT code, with a search for lower electronic states, 2 runs (4 to 5 atoms): 5 to 9 s each on 8 vCPUs (AMD EPYC).", "HSE06-D3(BJ) single point of a molecule in the DFT code, with a search for lower electronic states, 2 runs (4 to 5 atoms): 13 s each on 8 vCPUs (AMD EPYC).", "rev-vdW-DF2 single point, with a search for lower electronic states (79 atoms): 54 s on 16 vCPUs (AMD EPYC).", "RPBE single point, with a search for lower electronic states (79 atoms): 59 s on 16 vCPUs (AMD EPYC).", "HSE06-D3(BJ) single point, with a search for lower electronic states (79 atoms): 21 s on one H200.", "rev-vdW-DF2 single points on 4 structures in the DFT code, with a search for lower electronic states (84 atoms): 253 s on 16 vCPUs (AMD EPYC).", "RPBE single points on 4 structures in the DFT code, with a search for lower electronic states (84 atoms): 272 s on 16 vCPUs (AMD EPYC).", "HSE06-D3(BJ) single points on 4 structures in the DFT code, with a search for lower electronic states (84 atoms): 58 s on one H200.", "r²SCAN+rVV10 single points on 4 structures in the DFT code, with a search for lower electronic states (84 atoms): 1,360 s on 16 vCPUs (AMD EPYC).", "r²SCAN+rVV10 force constants by finite differences in the DFT code, 5 runs (79 to 84 atoms): 260 to 1,385 s each on 16 vCPUs (AMD EPYC, Intel Xeon).", "r²SCAN+rVV10 force constants by finite differences in the DFT code, 2 runs (4 to 5 atoms): 65 to 135 s each on 8 vCPUs (AMD EPYC).", "single points of a molecule or a capped cluster in HSE06-D3(BJ), ωB97M-V, r²SCAN+rVV10, in a triple-zeta basis, in the DFT code, 7 runs (4 to 18 atoms): 3 to 21 s each on 8 vCPUs (AMD EPYC).", "CCSD(T) of a molecule or a capped cluster in a triple-zeta basis, with MP2 in a quadruple-zeta one, in the DFT code, 4 runs (4 to 14 atoms): 9 to 185 s each on 8 vCPUs (AMD EPYC).", "CCSD(T) of a molecule or a capped cluster in a triple-zeta basis, with MP2 in a quadruple-zeta one, in the DFT code, 3 runs (18 atoms): 315 to 1,090 s each on 16 vCPUs (Intel Xeon)."]}